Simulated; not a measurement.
{"material": "amorphous SiO₂/largely crystalline HfO₂ with an oxide layer of 75% Y and 25% Mo", "family": "dipole layers between amorphous silica and largely crystalline hafnia", "design": {"dopant": "Y", "codopant": "Mo", "share": 25}, "added_cations_1e14_per_cm2": {"Mo": 1.81, "Y": 5.44}, "method": "Learned potentials made this structure. NEP89 quenched the two films, and PET-MAD relaxed them, and then, with every mass set to 25 u, melted the middle of the stack at 5000 K, held it at 3200 K for 4.5 ps, cooled it to 1400 K in 9 ps and then to 100 K, and relaxed it. r²SCAN at 500 eV (PAW, Γ point, dipole correction) then relaxed it for up to 12 steps, towards 0.12 eV/Å. Atoms tagged 0 stayed where the potentials put them, and those tagged 2 moved as one body. The undoped stacks' and crystalline oxides' values were calculated beforehand in the DFT code, with the same PAW files. A threshold shift is the vacuum step of a blank, which is the same stack with a layer of HfO₂, less this stack's.", "check_against_measurements": "This method missed its check: for six elements, differences between mean shifts were 0.32 V off, where 0.25 was allowed and predicting no change gives 0.44. That supports a large change's direction, and not its size. The other quantities are unchecked. No measured shift was compared for Mo. Measured with Y alone, in other stacks: −0.14 V for 0.1 nm of its oxide, and −0.22 V for 0.7 nm (Zheng et al., IEEE Transactions on Electron Devices, 2022).", "limits": "There is no silicon channel, gate metal or fixed charge, and the layer was put at the interface by hand. The potentials have no explicit long-range electrostatics. PET-MAD's energies favour large dipoles more than r²SCAN's do, so it probably exaggerates differences between layers. The slab's free faces can set its gap. The melt's height is fixed by an assumed volume for each oxide, which the added thickness mostly repeats.", "note": "This is one small glass. Its step scatters from glass to glass by 0.6 to 1.2 V, depending on the layer, so only the mean of many is a prediction. A state's shares are as the DFT code divides it among the atoms, and another division would give other shares.", "zero_of_the_shifts": "The blank only adds HfO₂ to HfO₂, which should shift nothing, yet its vacuum step lies 0.26 ± 0.05 V from that of the stack with no layer, for an unknown cause. So the zero of these shifts is unsure by about that much, and those from the blank were mostly more negative than the measured ones.", "threshold_shift_of_all_cells_V": {"mean": -0.419, "standard_error": 0.08, "cells": 128, "mean_from_the_stack_with_no_layer": -0.154}, "r2SCAN": {"vacuum_step_hafnia_less_silica_eV": -0.872, "slab_gap_eV": 2.632, "highest_filled_state_shares": {"O": 0.96, "Si": 0.0, "Hf": 0.04, "Y": 0.0, "Mo": 0.0}, "lowest_empty_state_shares": {"O": 0.39, "Si": 0.01, "Hf": 0.02, "Y": 0.02, "Mo": 0.56}, "threshold_shift_V": -0.551, "largest_force_left_eV_per_angstrom": 0.109, "dopants": {"Mo": {"effective_coordination_number": 4.07, "oxygen_bond_angstrom": 1.787, "share_of_its_oxygens_on_Si": 0.22, "share_of_its_oxygens_on_Hf": 0.33}, "Y": {"effective_coordination_number": 5.23, "oxygen_bond_angstrom": 2.256, "share_of_its_oxygens_on_Si": 0.45, "share_of_its_oxygens_on_Hf": 0.52}}, "Si_O_Si_bridges": 41, "oxygens_on_one_Si": 14, "O_O_bonds": 0}, "structure_from_the_learned_potentials": {"cell_angstrom": [10.5, 10.5, 30.0], "elements": "O O Si O O O O O O Si Si O Si Si Si O O O Si O O O Si O O O Si Si O O Si O O O Si O Si O O Si O O O O O Si O Si O Si Si O O Si Si Si O O O O O Si O O O O Si Si O O O O Hf Hf O Hf O O Hf O Hf O O Hf Hf O Hf O Hf O O O O O O Hf O O O O O Hf O Hf O O Hf Hf O O Hf O O O O O O O O O Hf O O O O Hf O O Hf Hf Hf O O Hf O Hf Hf O O O O O Hf O Y O O Y Mo O Y O O O O Y O O O Y O Mo O O O Y O", "tags": "10000100011111010100010000011110100100011101110110011100100100010010101011121212111122212122221111112211112121212221212212112212111122222222112211111111111111111111111", "positions_angstrom": [[5.154, 4.217, 10.395], [2.27, 1.735, 8.634], [4.449, 5.534, 6.436], [8.019, 7.15, 5.444], [8.524, 3.012, 6.668], [0.8, 4.637, 10.638], [5.318, 6.712, 5.696], [0.569, 9.319, 8.884], [6.514, 10.289, 7.934], [2.795, 0.728, 9.836], [3.095, 6.908, 12.148], [5.933, 8.516, 10.033], [9.58, 8.553, 15.389], [0.38, 0.927, 11.764], [6.81, 8.898, 8.752], [8.297, 7.817, 16.068], [5.598, 1.404, 6.071], [8.338, 9.042, 9.411], [6.651, 0.181, 6.336], [6.735, 7.722, 7.642], [9.37, 0.597, 8.087], [1.004, 1.11, 13.27], [8.494, 4.187, 7.781], [1.124, 5.967, 8.559], [9.398, 8.479, 7.135], [2.342, 7.92, 7.413], [1.857, 1.486, 7.046], [10.017, 3.694, 10.409], [4.018, 1.196, 10.824], [8.356, 3.732, 17.081], [5.553, 2.637, 13.73], [7.057, 4.287, 8.481], [3.868, 5.466, 12.404], [2.818, 5.676, 6.342], [5.484, 4.293, 8.826], [8.872, 4.293, 11.485], [4.62, 2.615, 6.569], [8.17, 0.663, 5.899], [8.886, 5.684, 7.365], [5.887, 7.831, 11.506], [2.18, 7.526, 13.273], [4.382, 7.947, 12.066], [1.88, 10.378, 6.814], [4.125, 5.398, 18.162], [10.373, 2.278, 11.041], [0.958, 6.194, 10.162], [4.791, 5.529, 8.032], [0.924, 6.741, 16.927], [6.268, 6.242, 11.479], [1.972, 9.331, 8.048], [1.638, 6.504, 7.093], [5.982, 4.005, 12.947], [9.828, 8.599, 13.825], [5.3, 4.967, 11.82], [9.27, 1.555, 6.764], [6.573, 7.714, 6.022], [10.217, 7.055, 10.67], [0.367, 1.914, 6.487], [4.869, 4.063, 5.836], [5.87, 1.29, 12.807], [4.868, 2.918, 8.17], [9.285, 6.987, 6.482], [3.149, 9.836, 9.04], [3.864, 2.399, 13.369], [9.59, 3.572, 8.809], [6.321, 9.27, 5.549], [4.279, 1.031, 12.425], [9.541, 9.507, 8.391], [1.641, 0.4, 10.887], [3.066, 2.214, 6.249], [2.379, 6.776, 10.705], [0.346, 6.641, 6.091], [4.905, 5.192, 20.09], [10.195, 3.744, 18.177], [9.986, 0.719, 21.012], [3.074, 0.758, 23.019], [6.497, 1.067, 20.821], [8.323, 9.849, 22.54], [4.9, 1.707, 19.692], [6.572, 7.444, 24.554], [0.491, 0.691, 17.082], [8.162, 6.199, 18.469], [0.978, 4.885, 19.405], [3.82, 10.47, 17.019], [10.073, 6.005, 23.03], [3.069, 4.631, 24.504], [8.327, 3.34, 24.127], [5.898, 3.563, 19.161], [4.825, 8.592, 24.124], [3.297, 0.732, 20.863], [1.325, 7.121, 22.738], [4.822, 1.876, 22.733], [4.824, 7.123, 22.736], [3.071, 9.882, 24.487], [4.686, 10.118, 18.935], [8.406, 1.377, 19.986], [9.726, 10.355, 11.659], [2.374, 6.242, 16.421], [7.677, 8.839, 19.5], [1.99, 10.308, 18.078], [10.072, 7.443, 24.553], [3.074, 6.004, 23.03], [10.3, 5.545, 16.9], [1.385, 6.832, 20.194], [4.535, 1.847, 17.632], [9.01, 3.17, 19.652], [6.572, 6.008, 23.027], [6.377, 2.94, 17.22], [10.077, 2.191, 24.547], [0.518, 7.941, 15.902], [8.324, 8.595, 24.125], [3.726, 3.318, 20.314], [8.328, 4.6, 22.547], [1.328, 1.875, 22.728], [1.319, 9.847, 22.54], [1.109, 2.302, 19.339], [6.576, 9.887, 24.496], [5.767, 9.914, 16.277], [4.829, 9.848, 22.541], [10.078, 4.633, 24.504], [1.836, 3.576, 20.639], [3.073, 2.188, 24.554], [6.652, 5.888, 20.93], [1.005, 7.429, 18.378], [4.819, 4.597, 22.548], [4.823, 3.34, 24.128], [0.455, 2.637, 16.65], [6.574, 4.634, 24.498], [4.384, 8.979, 20.524], [8.108, 7.072, 20.18], [8.051, 5.674, 16.566], [2.945, 5.691, 20.906], [8.322, 7.124, 22.736], [10.075, 0.756, 23.02], [6.573, 2.194, 24.55], [1.324, 8.591, 24.125], [6.573, 0.758, 23.022], [3.076, 7.441, 24.556], [10.073, 9.885, 24.495], [8.325, 1.875, 22.734], [4.901, 7.284, 19.845], [2.46, 8.543, 20.469], [1.326, 3.34, 24.126], [1.324, 4.596, 22.545], [1.894, 2.669, 14.648], [0.324, 4.029, 13.729], [3.743, 10.233, 13.186], [1.321, 0.041, 20.162], [4.131, 5.555, 16.361], [10.023, 6.736, 20.876], [5.176, 8.867, 14.463], [4.869, 6.78, 15.301], [3.629, 4.098, 15.53], [3.381, 9.067, 15.629], [6.857, 8.54, 12.57], [9.044, 8.439, 11.816], [7.148, 1.322, 18.228], [9.607, 10.076, 16.015], [5.985, 2.533, 15.247], [7.617, 9.77, 17.543], [6.127, 4.98, 16.614], [9.103, 4.078, 13.354], [8.506, 2.566, 13.793], [9.594, 0.422, 18.511], [8.405, 5.316, 14.456], [1.81, 9.464, 14.153], [2.163, 0.811, 15.739]]}, "structure_after_r2SCAN": {"cell_angstrom": [10.5, 10.5, 30.0], "elements": "O O Si O O O O O O Si Si O Si Si Si O O O Si O O O Si O O O Si Si O O Si O O O Si O Si O O Si O O O O O Si O Si O Si Si O O Si Si Si O O O O O Si O O O O Si Si O O O O Hf Hf O Hf O O Hf O Hf O O Hf Hf O Hf O Hf O O O O O O Hf O O O O O Hf O Hf O O Hf Hf O O Hf O O O O O O O O O Hf O O O O Hf O O Hf Hf Hf O O Hf O Hf Hf O O O O O Hf O Y O O Y Mo O Y O O O O Y O O O Y O Mo O O O Y O", "tags": "10000100011111010100010000011110100100011101110110011100100100010010101011121212111122212122221111112211112121212221212212112212111122222222112211111111111111111111111", "positions_angstrom": [[5.12, 4.23, 10.381], [2.27, 1.735, 8.634], [4.449, 5.534, 6.436], [8.019, 7.15, 5.444], [8.524, 3.012, 6.668], [0.791, 4.665, 10.641], [5.318, 6.712, 5.696], [0.569, 9.319, 8.884], [6.514, 10.289, 7.934], [2.813, 0.734, 9.814], [3.051, 6.958, 12.11], [5.889, 8.56, 10.002], [9.499, 8.709, 15.181], [0.34, 0.932, 11.676], [6.81, 8.898, 8.752], [8.186, 7.971, 15.794], [5.598, 1.404, 6.071], [8.329, 9.026, 9.389], [6.651, 0.181, 6.336], [6.735, 7.722, 7.642], [9.37, 0.597, 8.087], [0.879, 1.118, 13.204], [8.494, 4.187, 7.781], [1.124, 5.967, 8.559], [9.398, 8.479, 7.135], [2.342, 7.92, 7.413], [1.857, 1.486, 7.046], [10.011, 3.724, 10.388], [4.082, 1.212, 10.715], [8.257, 3.897, 16.848], [5.524, 2.699, 13.615], [7.057, 4.287, 8.481], [3.823, 5.516, 12.351], [2.818, 5.676, 6.342], [5.484, 4.293, 8.826], [8.811, 4.318, 11.384], [4.62, 2.615, 6.569], [8.17, 0.663, 5.899], [8.886, 5.684, 7.365], [5.831, 7.878, 11.469], [2.124, 7.555, 13.23], [4.328, 7.996, 12.009], [1.88, 10.378, 6.814], [3.988, 5.431, 17.919], [10.372, 2.315, 11.01], [0.932, 6.215, 10.149], [4.791, 5.529, 8.032], [0.819, 6.867, 16.7], [6.217, 6.297, 11.412], [1.972, 9.331, 8.048], [1.638, 6.504, 7.093], [5.97, 4.087, 12.888], [9.826, 8.774, 13.635], [5.257, 5.028, 11.774], [9.27, 1.555, 6.764], [6.573, 7.714, 6.022], [10.164, 7.053, 10.616], [0.367, 1.914, 6.487], [4.869, 4.063, 5.836], [5.89, 1.363, 12.704], [4.868, 2.918, 8.17], [9.285, 6.987, 6.482], [3.149, 9.836, 9.04], [3.853, 2.453, 13.204], [9.59, 3.572, 8.809], [6.321, 9.27, 5.549], [4.311, 1.075, 12.315], [9.541, 9.507, 8.391], [1.686, 0.443, 10.902], [3.066, 2.214, 6.249], [2.338, 6.836, 10.668], [0.346, 6.641, 6.091], [4.755, 5.338, 19.854], [10.098, 3.884, 17.905], [9.845, 0.904, 20.75], [2.912, 0.942, 22.747], [6.359, 1.251, 20.585], [8.161, 10.034, 22.268], [4.731, 1.865, 19.508], [6.41, 7.628, 24.282], [0.411, 0.849, 16.868], [8.022, 6.41, 18.212], [0.854, 5.039, 19.135], [3.737, 10.619, 16.842], [9.911, 6.189, 22.758], [2.907, 4.815, 24.232], [8.165, 3.525, 23.855], [5.786, 3.706, 19.003], [4.663, 8.776, 23.852], [3.121, 0.905, 20.614], [1.163, 7.306, 22.466], [4.66, 2.06, 22.462], [4.662, 7.308, 22.464], [2.909, 10.066, 24.215], [4.564, 10.269, 18.747], [8.271, 1.584, 19.754], [9.713, 10.358, 11.409], [2.259, 6.35, 16.184], [7.583, 9.018, 19.268], [1.886, 10.452, 17.866], [9.91, 7.628, 24.281], [2.912, 6.189, 22.758], [10.183, 5.691, 16.669], [1.244, 6.975, 19.945], [4.419, 2.01, 17.464], [8.926, 3.358, 19.411], [6.41, 6.192, 22.756], [6.278, 3.107, 17.07], [9.915, 2.375, 24.275], [0.424, 8.08, 15.697], [8.162, 8.779, 23.853], [3.557, 3.488, 20.074], [8.166, 4.784, 22.276], [1.166, 2.059, 22.456], [1.157, 10.031, 22.268], [0.992, 2.455, 19.052], [6.414, 10.071, 24.224], [5.699, 10.087, 16.119], [4.667, 10.032, 22.269], [9.916, 4.818, 24.233], [1.671, 3.72, 20.376], [2.911, 2.372, 24.282], [6.486, 6.095, 20.668], [0.904, 7.578, 18.136], [4.657, 4.782, 22.276], [4.661, 3.525, 23.857], [0.382, 2.782, 16.375], [6.412, 4.818, 24.226], [4.235, 9.088, 20.285], [7.97, 7.245, 19.94], [7.922, 5.833, 16.337], [2.799, 5.852, 20.648], [8.16, 7.308, 22.464], [9.913, 0.94, 22.749], [6.411, 2.378, 24.278], [1.162, 8.775, 23.853], [6.411, 0.942, 22.75], [2.914, 7.626, 24.284], [9.911, 10.069, 24.224], [8.163, 2.059, 22.462], [4.715, 7.423, 19.523], [2.31, 8.693, 20.232], [1.164, 3.524, 23.854], [1.162, 4.78, 22.273], [1.832, 2.768, 14.472], [0.245, 4.131, 13.609], [3.758, 10.297, 13.085], [1.167, 0.179, 19.918], [4.0, 5.652, 16.134], [9.876, 6.877, 20.612], [5.168, 8.954, 14.376], [4.775, 6.882, 15.104], [3.532, 4.19, 15.291], [3.334, 9.152, 15.515], [6.803, 8.594, 12.519], [8.982, 8.463, 11.72], [7.072, 1.484, 18.004], [9.52, 10.216, 15.823], [5.893, 2.585, 15.137], [7.571, 9.949, 17.315], [6.02, 5.117, 16.405], [9.025, 4.168, 13.254], [8.405, 2.685, 13.766], [9.503, 0.632, 18.269], [8.32, 5.494, 14.236], [1.787, 9.537, 14.031], [2.134, 0.928, 15.556]]}, "run_times": ["melt and quench of 2 cells with the learned potential PET-MAD, 64 runs (167 atoms): 3,238 to 5,527 s each on 4 vCPUs (AMD EPYC, Intel Xeon).", "r²SCAN relaxation, 128 runs (167 atoms): 131 to 953 s each on 16 vCPUs (AMD EPYC, Intel Xeon).", "HSE06 single point, 4 runs (167 atoms): 482 to 805 s each on 16 vCPUs (AMD EPYC, Intel Xeon)."]}